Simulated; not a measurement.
{"formula": "Pd3AgZn4", "space_group": "Pmmm", "property": "orbital make-up of the electronic states", "method": {"name": "r²SCAN, with Löwdin's projections of the states", "program": "our DFT code", "known_error": "In our tests on 61 crystals, our DFT code and VASP agreed within 0.05 eV on a centre and 1 point on a share nine times in ten, but another choice of orbitals often changes a share by 10 to 60% of itself, and typically moves a centre by 0.1 eV, or by 0.3 for an early metal's d and 0.7 for a metal's p."}, "notes": ["Our DFT code projects the states on free atoms' orbitals, made orthogonal by Löwdin's method, and our own script averages over energy, so counts and shares are approximate.", "A shell's centre is the mean energy of the middle 80% of its filled states, over all its element's atoms, and its marks are the means around their 10% and 90% points. Its count includes its share of the bonds, so a formally empty shell has one too.", "In our tests against measurement (in arXiv:1505.05245 and arXiv:2007.11150), r²SCAN put the d states of Zn and Cd 1.6 to 3.2 eV too high.", "Energies are from the Fermi level, and states are counted down to −12 eV, or −17 for Zn 3d. A shell may have gaps between its marks, so its centre is a mean and needn't be a level. Weight in a distant band can pull a mark far out, and the centre too.", "Densities of states are of both spins, and are converged to about 5%, except beside narrow peaks and in dips. Those at the Fermi level are averaged over about 0.1 eV, so beside a steep edge they take in its tail."], "caution": "Some of these results are doubtful; see the notes after them.", "structure": {"cell": {"a": 2.935, "b": 4.409, "c": 8.842}, "sites": [["Pd", "1a", 0, 0, 0], ["Pd", "2r", 0, 0.5, 0.2498], ["Ag", "1c", 0, 0, 0.5], ["Zn", "1f", 0.5, 0.5, 0], ["Zn", "1h", 0.5, 0.5, 0.5], ["Zn", "2s", 0.5, 0, 0.2421]], "relaxed_in": "r²SCAN", "starting_structure": "a calculated one from the Alexandria database"}, "values": {"filled_shells": {"Pd 4d": {"electrons_per_atom": 9.6, "centre_eV": -3.29, "lower_mark_eV": -5.5, "upper_mark_eV": -2.0}, "Ag 4d": {"electrons_per_atom": 9.9, "centre_eV": -5.62, "lower_mark_eV": -7.3, "upper_mark_eV": -4.2}, "Zn 3d": {"electrons_per_atom": 10.0, "centre_eV": -7.57, "lower_mark_eV": -8.0, "upper_mark_eV": -6.7}}, "states_at_the_fermi_level_per_eV_per_atom": 0.29, "mean_states_per_eV_per_atom_in_ranges_from_the_fermi_level": {"−1.5 to 0 eV": 0.27, "−0.3 to 0 eV": 0.28, "0 to 0.3 eV": 0.31, "0 to 1.5 eV": 0.27}, "shares_at_the_fermi_level_percent": {"Pd 4d": 24, "Ag 4d": 2, "Zn 3d": 1, "the rest": 73}, "states_at_the_fermi_level_per_eV_per_atom_of_its_element": {"Pd 4d": 0.18, "Ag 4d": 0.043, "Zn 3d": 0.007}}, "ground_state": {"method": "r²SCAN", "program": "our DFT code", "energy_above_hull_meV_per_atom": 27, "magnetic_order": "none"}, "notes_on_the_results": {"notes": ["Within 1.5 eV of the Fermi level the density of states, per eV and atom and averaged over about 0.1 eV, is highest (0.35) at −0.40 eV. Within 1.5 eV of the Fermi level it is lowest (0.17) at −1.25 eV.", "The rest of the states lies in shells that aren't named, such as most elements' outer s, or in no orbital, as between the atoms. At the Fermi level it is so large that the named shells are a poor description. Most metals' empty p shells aren't projected on, so their neighbours' counts and shares take in part of that weight."]}, "run_times": {"this_property": ["Our DFT code, r²SCAN single point with density of states (8 atoms, 384 k-points, 2,640-point k-mesh for the density of states): 22 s on 16 vCPUs (AMD EPYC)."]}}